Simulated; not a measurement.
{"material": "P-3m1 Sc₂C(0001) on Cmcm ZrSi₂(021)", "family": "joints between two conductors", "design": {"substrate": "ZrSi2", "film": "Sc2C", "fit": 1}, "method": "One abrupt interface between two stoichiometric slabs in vacuum, at 0 K, with the film strained to the substrate. Each crystal was relaxed beforehand in r²SCAN+rVV10 in VASP. The learned potential PET-MAD ranked its faces and endings, and with D3 chose the arrangement, and but for a ferromagnet set the film's thinning and inner displacements and each slab's far face, which DFT holds as they are. r²SCAN+rVV10 in our DFT code (PAW, 480 eV, dipole correction) relaxed up to 6 Å on each side of the interface, and the same atoms of each slab alone, for up to three pairs of endings. The values are those of the pair with the highest work of separation less what its two cuts cost in the potential.", "check_against_measurements": {"summary": "The works were compared with published values for 30 pairs. The 6 pairs of solid elements, whose values rest on estimated surface energies, were 0.27 J/m² off (root mean square), but the 24 of a metal on a carbide, nitride or boride, mostly measured as liquid drops and then raised by 28% (the median by which the solid metals' calculated surface energies exceed their liquids' measured surface tensions), were 1.3 J/m² too high on average, and their differences hardly beat predicting none (1.15 against 1.26 J/m²). The work functions of 41 faces, nearly all of elements, were 0.31 eV off, and 0.11 eV too low on average. Works between other compounds, and the distance, are unchecked. About a fifth of the library was added after this comparison: most of its magnets, ordered alloys and semimetals, every crystal of over 24 atoms, and those with Pr, Nd or a noble gas.", "properties": {"work of separation": {"bar": "missed, with an error in a change of 1.18 J/m², against a bar of 0.45 and 1.44 for predicting no change", "least_change_taken_as_resolved": "1.45 J/m²"}, "contact potential": {"bar": "missed, with an error in a change of 0.41 eV, against a bar of 0.30 and 0.82 for predicting no change", "least_change_taken_as_resolved": "0.45 eV"}}}, "warnings": ["Nothing tests whether the two crystals would react, or whether this interface could be grown. Other faces, endings or oxygen contents can give very different values."], "caution": "Some of these results are doubtful; see the notes after them.", "substrate": {"formula": "ZrSi2", "space_group": "Cmcm", "lattice_lengths_A": [3.682, 14.811, 3.664], "face": "(021)", "cells_in_the_ending": 1, "outer_planes_before_relaxing": "Si, Si at 0.3 Å, Zr₂ at 1.2 Å, Si at 2.0 Å", "bare_work_function_eV": 4.88}, "film": {"formula": "Sc2C", "space_group": "P-3m1", "lattice_lengths_A": [3.322, 3.322, 5.645], "face": "(0001)", "cells_in_the_ending": 1, "outer_planes_before_relaxing": "Sc, C at 1.2 Å, Sc at 2.5 Å", "bare_work_function_eV": 4.3}, "fit": "13 cells of Sc₂C(0001) on 4 of ZrSi₂(021), with [5-4-10] along [1-12], in 121.7 Å² and 213 atoms; the film is strained by +1.8% and −3.8% in the plane and +0.5% along its normal", "values": {"work_of_separation_J_per_m2": 2.89, "shortest_distance_across_A": 2.52, "contact_potential_eV": -0.58}, "standard_errors": {}, "definitions": {"work_of_separation_J_per_m2": "The energy to part the interface into two relaxed slabs, with the film still strained.", "shortest_distance_across_A": "The shortest distance between an atom of the substrate and one of the film.", "contact_potential_eV": "The film's work function less the substrate's, on the bare faces that join."}, "search": ["the learned potential PET-MAD, with D3's dispersion, relaxed 32 placings, and has a work of separation of 3.15 J/m² for this one", "ZrSi₂ ends, before relaxing and in one cell of its face, in Si, Si at 0.3 Å, Zr₂ at 1.2 Å, Si at 2.0 Å", "Sc₂C ends, before relaxing and in one cell of its face, in Sc, C at 1.2 Å, Sc at 2.5 Å"], "other_endings": [], "bonding": "shortest distance across 2.52 Å (Sc–Si, the film's atom first); contacts within 1.17 times their covalent radii and 0.7 Å of both atoms' shortest: Sc–Si 16.4 per nm² at 2.52–3.21 Å, Sc–Zr 4.1 per nm² at 3.36–3.49 Å", "structure": {"cell_A": [[-1.841, 8.262, 0.0], [-14.728, 0.0, 0.0], [0.0, 0.0, 40.96]], "symbols": "Si Si Zr Zr Si Si Si Si Zr Zr Si Si Si Si Zr Zr Si Si Si Si Zr Zr Si Si Si Si Zr Zr Si Si Si Si Zr Zr Si Si Si Si Zr Zr Si Si Si Si Zr Zr Si Si Si Si Zr Zr Si Si Si Si Zr Zr Si Si Si Si Zr Zr Si Si Si Si Zr Zr Si Si Si Si Zr Zr Si Si Si Si Zr Zr Si Si Si Si Zr Zr Si Si Si Si Zr Zr Si Si Sc C Sc Sc C Sc Sc C Sc Sc C Sc Sc C Sc Sc C Sc Sc C Sc Sc C Sc Sc C Sc Sc C Sc Sc C Sc Sc C Sc Sc C Sc Sc C Sc Sc C Sc Sc C Sc Sc C Sc Sc C Sc Sc C Sc Sc C Sc Sc C Sc Sc C Sc Sc C Sc Sc C Sc Sc C Sc Sc C Sc Sc C Sc Sc C Sc Sc C Sc Sc C Sc Sc C Sc Sc C Sc Sc C Sc Sc C Sc Sc C Sc Sc C Sc Sc C Sc Sc C Sc Sc C Sc", "substrate_atoms": 96, "positions_from_the_learned_potential_A": [[-9.2, 4.93, 6.71], [-9.2, 1.08, 7.18], [-7.36, 6.7, 7.78], [-7.36, 3.14, 7.94], [-7.36, 0.39, 8.65], [-9.2, 5.12, 9.03], [-9.21, 2.92, 9.96], [-7.36, 7.77, 10.38], [-7.36, 5.05, 11.05], [-7.37, 1.44, 11.31], [-9.21, 6.97, 11.98], [-9.21, 3.53, 12.32], [-9.21, 1.34, 13.28], [-7.36, 6.16, 13.62], [-7.37, 3.43, 14.31], [-9.2, 8.08, 14.57], [-9.19, 5.36, 15.22], [-9.21, 1.94, 15.64], [-7.36, 8.0, 16.56], [-7.36, 4.51, 16.96], [-7.37, 1.74, 17.64], [-9.21, 6.43, 17.78], [-9.19, 3.7, 18.54], [-11.07, 8.25, 18.89], [-5.52, 4.93, 6.71], [-5.52, 1.08, 7.18], [-3.68, 6.7, 7.78], [-3.68, 3.14, 7.94], [-3.68, 0.39, 8.65], [-5.52, 5.12, 9.03], [-5.52, 2.92, 9.96], [-3.68, 7.77, 10.38], [-3.68, 5.05, 11.05], [-3.68, 1.44, 11.31], [-5.52, 6.97, 11.98], [-5.52, 3.53, 12.32], [-5.52, 1.34, 13.28], [-3.68, 6.16, 13.62], [-3.69, 3.44, 14.32], [-5.53, 8.1, 14.56], [-5.53, 5.38, 15.25], [-5.55, 1.94, 15.62], [-3.7, 8.08, 16.55], [-3.69, 4.54, 17.0], [-3.72, 1.84, 17.56], [-5.48, 6.5, 17.79], [-5.57, 3.79, 18.5], [-7.4, 8.19, 18.89], [-1.84, 4.93, 6.71], [-1.84, 1.08, 7.18], [-14.73, 6.7, 7.78], [-14.73, 3.14, 7.94], [-14.72, 0.39, 8.65], [-1.84, 5.12, 9.03], [-1.84, 2.92, 9.96], [-14.73, 7.77, 10.38], [-14.73, 5.05, 11.05], [-14.73, 1.44, 11.31], [-1.84, 6.97, 11.98], [-1.84, 3.53, 12.32], [-1.84, 1.34, 13.28], [-14.73, 6.16, 13.62], [-14.73, 3.43, 14.29], [-1.85, 8.09, 14.56], [-1.84, 5.38, 15.24], [-1.83, 1.99, 15.63], [-14.73, 7.95, 16.53], [-14.78, 4.52, 16.9], [-14.68, 1.77, 17.61], [-1.95, 6.52, 17.79], [-1.8, 3.87, 18.54], [-1.93, 0.32, 18.83], [-12.88, 4.93, 6.71], [-12.88, 1.08, 7.18], [-11.04, 6.7, 7.78], [-11.05, 3.14, 7.94], [-11.04, 0.39, 8.65], [-12.89, 5.12, 9.03], [-12.89, 2.92, 9.96], [-11.05, 7.77, 10.38], [-11.05, 5.05, 11.05], [-11.05, 1.44, 11.31], [-12.89, 6.97, 11.98], [-12.89, 3.53, 12.32], [-12.89, 1.34, 13.28], [-11.05, 6.16, 13.62], [-11.04, 3.41, 14.29], [-12.88, 8.07, 14.56], [-12.88, 5.34, 15.18], [-12.88, 1.91, 15.62], [-11.04, 8.0, 16.56], [-10.97, 4.46, 16.91], [-11.07, 1.7, 17.6], [-12.82, 6.36, 17.69], [-12.88, 3.75, 18.26], [-14.6, 7.97, 18.84], [-3.15, 6.69, 34.25], [-15.95, 6.49, 33.07], [-1.98, 8.19, 31.79], [-3.69, 7.98, 28.84], [-1.76, 7.77, 27.6], [-0.68, 1.21, 26.36], [-2.47, 1.03, 23.41], [-0.53, 0.81, 22.31], [-1.28, 2.43, 20.85], [-4.0, 0.34, 34.25], [-2.08, 0.13, 33.07], [-2.83, 1.83, 31.79], [-4.54, 1.62, 28.84], [-2.61, 1.41, 27.6], [-3.37, 3.12, 26.36], [-5.07, 2.94, 23.3], [-3.16, 2.72, 22.07], [-3.87, 4.42, 20.76], [-3.58, 3.52, 34.25], [-1.65, 3.31, 33.07], [-2.41, 5.01, 31.79], [-4.12, 4.8, 28.84], [-2.18, 4.59, 27.6], [-2.94, 6.29, 26.36], [-4.67, 6.03, 23.36], [-2.69, 5.82, 22.15], [-3.48, 7.52, 21.09], [-8.96, 7.33, 34.25], [-7.03, 7.12, 33.07], [-5.95, 0.56, 31.79], [-7.66, 0.35, 28.84], [-5.73, 0.14, 27.6], [-6.48, 1.85, 26.36], [-8.19, 1.69, 23.34], [-6.26, 1.49, 22.12], [-7.04, 3.17, 20.85], [-6.69, 2.24, 34.25], [-4.77, 2.04, 33.07], [-5.52, 3.74, 31.79], [-7.23, 3.53, 28.84], [-5.3, 3.32, 27.6], [-6.06, 5.02, 26.36], [-7.76, 4.84, 23.34], [-5.85, 4.63, 22.09], [-6.63, 6.34, 20.88], [-6.27, 5.42, 34.25], [-4.34, 5.22, 33.07], [-5.1, 6.92, 31.79], [-6.81, 6.71, 28.84], [-4.88, 6.5, 27.6], [-5.63, 8.2, 26.36], [-7.37, 8.02, 23.37], [-5.46, 7.78, 22.2], [-4.3, 1.23, 20.87], [-9.81, 0.97, 34.25], [-7.88, 0.77, 33.07], [-8.64, 2.47, 31.79], [-10.35, 2.26, 28.84], [-8.42, 2.05, 27.6], [-9.17, 3.75, 26.36], [-10.87, 3.6, 23.36], [-8.96, 3.4, 22.12], [-9.76, 5.11, 20.91], [-9.39, 4.15, 34.25], [-7.46, 3.95, 33.07], [-8.21, 5.65, 31.79], [-9.92, 5.44, 28.84], [-7.99, 5.23, 27.6], [-8.75, 6.93, 26.36], [-10.48, 6.78, 23.37], [-8.55, 6.55, 22.14], [-9.28, 8.26, 20.91], [-14.77, 7.96, 34.25], [-12.84, 7.76, 33.07], [-11.75, 1.2, 31.79], [-13.46, 0.99, 28.84], [-11.53, 0.78, 27.6], [-12.29, 2.48, 26.36], [-14.02, 2.34, 23.42], [-12.06, 2.13, 22.17], [-12.83, 3.81, 20.93], [-12.5, 2.88, 34.25], [-10.57, 2.68, 33.07], [-11.33, 4.38, 31.79], [-13.04, 4.16, 28.84], [-11.11, 3.96, 27.6], [-11.86, 5.66, 26.36], [-13.6, 5.47, 23.35], [-11.67, 5.31, 22.11], [-12.48, 7.06, 20.91], [-12.08, 6.06, 34.25], [-10.15, 5.85, 33.07], [-10.9, 7.56, 31.79], [-12.62, 7.34, 28.84], [-10.68, 7.13, 27.6], [-9.6, 0.57, 26.36], [-11.31, 0.43, 23.39], [-9.41, 0.23, 22.18], [-10.11, 1.92, 20.85], [-0.89, 1.61, 34.25], [-13.69, 1.4, 33.07], [-14.44, 3.11, 31.79], [-1.43, 2.89, 28.84], [-14.22, 2.69, 27.6], [-14.98, 4.39, 26.36], [-1.95, 4.14, 23.32], [-14.76, 3.97, 22.07], [-15.51, 5.7, 20.84], [-15.19, 4.79, 34.25], [-13.26, 4.58, 33.07], [-14.02, 6.28, 31.79], [-15.73, 6.07, 28.84], [-13.8, 5.86, 27.6], [-14.55, 7.57, 26.36], [-16.28, 7.31, 23.44], [-14.39, 7.2, 22.2], [-13.38, 0.7, 21.08]], "relaxed_positions_A": [[-9.2, 4.93, 6.71], [-9.2, 1.08, 7.18], [-7.36, 6.7, 7.78], [-7.36, 3.14, 7.94], [-7.36, 0.39, 8.65], [-9.2, 5.12, 9.03], [-9.21, 2.92, 9.96], [-7.36, 7.77, 10.38], [-7.36, 5.05, 11.05], [-7.37, 1.44, 11.31], [-9.21, 6.97, 11.98], [-9.21, 3.53, 12.32], [-9.21, 1.34, 13.28], [-7.36, 6.16, 13.62], [-7.36, 3.42, 14.32], [-9.21, 8.09, 14.59], [-9.2, 5.34, 15.24], [-9.2, 1.92, 15.64], [-7.37, 8.0, 16.59], [-7.36, 4.49, 17.0], [-7.37, 1.74, 17.65], [-9.21, 6.41, 17.78], [-9.2, 3.68, 18.58], [-11.05, 8.3, 18.91], [-5.52, 4.93, 6.71], [-5.52, 1.08, 7.18], [-3.68, 6.7, 7.78], [-3.68, 3.14, 7.94], [-3.68, 0.39, 8.65], [-5.52, 5.12, 9.03], [-5.52, 2.92, 9.96], [-3.68, 7.77, 10.38], [-3.68, 5.05, 11.05], [-3.68, 1.44, 11.31], [-5.52, 6.97, 11.98], [-5.52, 3.53, 12.32], [-5.52, 1.34, 13.28], [-3.68, 6.16, 13.62], [-3.69, 3.43, 14.32], [-5.53, 8.1, 14.58], [-5.53, 5.36, 15.25], [-5.54, 1.92, 15.63], [-3.7, 8.07, 16.58], [-3.7, 4.52, 17.02], [-3.71, 1.82, 17.59], [-5.5, 6.49, 17.78], [-5.55, 3.76, 18.54], [-7.4, 8.21, 18.93], [-1.84, 4.93, 6.71], [-1.84, 1.08, 7.18], [-14.73, 6.7, 7.78], [-14.73, 3.14, 7.94], [-14.72, 0.39, 8.65], [-1.84, 5.12, 9.03], [-1.84, 2.92, 9.96], [-14.73, 7.77, 10.38], [-14.73, 5.05, 11.05], [-14.73, 1.44, 11.31], [-1.84, 6.97, 11.98], [-1.84, 3.53, 12.32], [-1.84, 1.34, 13.28], [-14.73, 6.16, 13.62], [-14.73, 3.42, 14.3], [-1.85, 8.1, 14.58], [-1.85, 5.37, 15.24], [-1.84, 1.97, 15.63], [-14.73, 7.94, 16.57], [-14.79, 4.5, 16.96], [-14.69, 1.76, 17.61], [-1.94, 6.5, 17.79], [-1.85, 3.83, 18.56], [-1.91, 0.33, 18.86], [-12.88, 4.93, 6.71], [-12.88, 1.08, 7.18], [-11.04, 6.7, 7.78], [-11.05, 3.14, 7.94], [-11.04, 0.39, 8.65], [-12.89, 5.12, 9.03], [-12.89, 2.92, 9.96], [-11.05, 7.77, 10.38], [-11.05, 5.05, 11.05], [-11.05, 1.44, 11.31], [-12.89, 6.97, 11.98], [-12.89, 3.53, 12.32], [-12.89, 1.34, 13.28], [-11.05, 6.16, 13.62], [-11.04, 3.4, 14.29], [-12.89, 8.08, 14.58], [-12.88, 5.33, 15.2], [-12.88, 1.91, 15.64], [-11.04, 8.0, 16.59], [-10.99, 4.44, 16.97], [-11.07, 1.68, 17.64], [-12.83, 6.35, 17.69], [-12.9, 3.73, 18.33], [-14.6, 7.99, 18.88], [-3.1, 6.35, 34.36], [-15.9, 6.14, 33.18], [-1.93, 7.85, 31.9], [-3.64, 7.63, 28.95], [-1.71, 7.43, 27.71], [-0.62, 0.87, 26.46], [-2.46, 1.06, 23.47], [-0.52, 0.85, 22.32], [-1.28, 2.46, 20.92], [-3.95, -0.01, 34.36], [-2.02, -0.21, 33.18], [-2.78, 1.49, 31.9], [-4.49, 1.28, 28.95], [-2.55, 1.07, 27.71], [-3.31, 2.77, 26.46], [-5.09, 2.97, 23.37], [-3.18, 2.75, 22.14], [-3.87, 4.45, 20.84], [-3.52, 3.17, 34.36], [-1.6, 2.97, 33.18], [-2.35, 4.67, 31.9], [-4.06, 4.46, 28.95], [-2.13, 4.25, 27.71], [-2.89, 5.95, 26.46], [-4.68, 6.08, 23.43], [-2.69, 5.87, 22.18], [-3.48, 7.58, 21.15], [-8.91, 6.98, 34.36], [-6.98, 6.78, 33.18], [-5.89, 0.22, 31.9], [-7.6, 0.01, 28.95], [-5.67, -0.2, 27.71], [-6.43, 1.5, 26.46], [-8.19, 1.71, 23.42], [-6.28, 1.52, 22.17], [-7.05, 3.2, 20.92], [-6.64, 1.9, 34.36], [-4.71, 1.7, 33.18], [-5.47, 3.4, 31.9], [-7.18, 3.18, 28.95], [-5.25, 2.98, 27.71], [-6.0, 4.68, 26.46], [-7.78, 4.87, 23.4], [-5.86, 4.67, 22.14], [-6.63, 6.36, 20.95], [-6.21, 5.08, 34.36], [-4.29, 4.87, 33.18], [-5.04, 6.57, 31.9], [-6.75, 6.36, 28.95], [-4.82, 6.15, 27.71], [-5.58, 7.86, 26.46], [-7.37, 8.05, 23.41], [-5.45, 7.81, 22.21], [-4.32, 1.26, 20.93], [-9.76, 0.63, 34.36], [-7.83, 0.42, 33.18], [-8.58, 2.13, 31.9], [-10.29, 1.91, 28.95], [-8.36, 1.71, 27.71], [-9.12, 3.41, 26.46], [-10.88, 3.62, 23.42], [-8.97, 3.41, 22.17], [-9.78, 5.11, 20.97], [-9.33, 3.81, 34.36], [-7.4, 3.6, 33.18], [-8.16, 5.3, 31.9], [-9.87, 5.09, 28.95], [-7.94, 4.88, 27.71], [-8.69, 6.59, 26.46], [-10.49, 6.8, 23.42], [-8.56, 6.56, 22.17], [-9.28, 8.28, 20.96], [-14.71, 7.62, 34.36], [-12.78, 7.42, 33.18], [-11.7, 0.85, 31.9], [-13.41, 0.64, 28.95], [-11.48, 0.43, 27.71], [-12.23, 2.14, 26.46], [-14.04, 2.36, 23.49], [-12.06, 2.15, 22.21], [-12.84, 3.82, 21.02], [-12.45, 2.54, 34.36], [-10.52, 2.33, 33.18], [-11.27, 4.03, 31.9], [-12.99, 3.82, 28.95], [-11.05, 3.61, 27.71], [-11.81, 5.31, 26.46], [-13.6, 5.51, 23.41], [-11.68, 5.33, 22.15], [-12.48, 7.09, 20.96], [-12.02, 5.71, 34.36], [-10.09, 5.51, 33.18], [-10.85, 7.21, 31.9], [-12.56, 7.0, 28.95], [-10.63, 6.79, 27.71], [-9.54, 0.23, 26.46], [-11.32, 0.45, 23.46], [-9.41, 0.25, 22.23], [-10.09, 1.93, 20.91], [-0.83, 1.26, 34.36], [-13.63, 1.06, 33.18], [-14.39, 2.76, 31.9], [-1.37, 2.55, 28.95], [-14.17, 2.34, 27.71], [-14.92, 4.04, 26.46], [-1.96, 4.18, 23.39], [-14.77, 4.01, 22.13], [-15.5, 5.72, 20.9], [-15.14, 4.44, 34.36], [-13.21, 4.24, 33.18], [-13.96, 5.94, 31.9], [-15.68, 5.73, 28.95], [-13.74, 5.52, 27.71], [-14.5, 7.22, 26.46], [-16.28, 7.36, 23.49], [-14.39, 7.22, 22.23], [-13.36, 0.73, 21.14]], "largest_force_eV_per_A": 0.065}, "notes_on_the_results": {"warnings": ["The interface has rearranged, moving an atom of Sc in Sc₂C by 1.9 Å. The work includes that, and another search could end elsewhere."]}, "run_times": ["structure search with the learned potential PET-MAD and D3 (213 atoms): 372 s on 16 vCPUs (AMD EPYC).", "r²SCAN+rVV10 relaxation of a slab in our DFT code, 2 runs (96 to 213 atoms): 78 to 783 s each on 16 vCPUs (AMD EPYC).", "r²SCAN+rVV10 single point of a slab in our DFT code, 2 runs (96 to 213 atoms): 24 to 525 s each on 16 vCPUs (AMD EPYC, Intel Xeon).", "r²SCAN+rVV10 relaxation of a slab in our DFT code (117 atoms): 439 s on 16 vCPUs (AMD EPYC).", "r²SCAN+rVV10 single point of a slab in our DFT code (117 atoms): 341 s on 16 vCPUs (AMD EPYC)."]}